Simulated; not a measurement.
{"formula": "Fe3Al2Si3", "space_group": "P-1", "property": "lattice thermal conductivity", "of": {"temperature_K": 600}, "method": {"name": "the phonons' Boltzmann equation with three-phonon, four-phonon and isotope scattering, and wave-like tunnelling between branches, on forces from r²SCAN", "program": "The DFT code, phono3py 4.13 and FourPhonon 1.3, with our own scripts for the force constants", "known_error": "In our test of r²SCAN near 300 K on 44 crystals that are bonded in three dimensions, it lay typically 13% above single crystals' measured values and 50% above polycrystals', and one in ten was off by a factor of 2."}, "notes": ["The conductivity is a mean over directions, for the perfect lattice as it is at 0 K, whether or not that survives to this temperature.", "The force constants were fitted to the forces in 142 randomly displaced supercells, with Born charges found by perturbation theory with r²SCAN.", "The strongest bonds set the cubic forces' share, which says little of a loosely held atom.", "The carriers' medians are weighted by the heat that each mode carries, and that of the free path needn't be the product of the other two. These medians follow whichever modes still carry the heat, so more scattering can raise them.", "Branches are counted from the lowest at each wavevector.", "The phonons' mesh has 441 wavevectors, and a listed mode's share of the heat is that of all its equivalent wavevectors together. The modes nearest Γ also stand for the longer waves that the mesh misses, so their shares, and those of the lowest frequencies, depend on the mesh.", "Tunnelling between branches is in the conductivity, and is left out of the shares of the heat and of the medians.", "The grains' walls are taken to scatter every phonon. The values by axis within one grain have the bulk crystal's tunnelling.", "An element's sites are numbered in the order in which the structure lists them.", "Wavevectors q are in the reciprocal axes of the conventional cell.", "The remaining notes are on the crystal's structure and ground state.", "In an intermetallic compound, boride, carbide or silicide of a transition metal, the gap in r²SCAN can be too wide as well as too narrow."], "values": {"conductivity_W_per_m_K": 5.6, "conductivity_by_axis_W_per_m_K": {"a": 5.3, "b": 5.9, "c": 5.3}, "principal_conductivities_W_per_m_K": [5.0, 5.6, 6.1], "isotopically_pure_conductivity_W_per_m_K": 5.6, "conductivity_in_100_nm_grains_W_per_m_K": 4.4, "conductivity_by_axis_within_one_100_nm_grain_W_per_m_K": {"a": 4.3, "b": 4.7, "c": 4.1}, "frequency_below_which_heat_is_carried_in_100_nm_grains_cm-1": {"50%": 115, "90%": 302}, "percent_of_heat_by_the_lowest_three_branches_in_100_nm_grains": 61, "lattice_thermal_diffusivity_mm2_per_s": 1.7, "isochoric_heat_capacity_MJ_per_m3_K": 3.29, "heat_carriers": {"median_free_path_nm": 20, "median_speed_km_per_s": 4.6, "median_lifetime_ps": 4.1, "percent_of_heat_capacity_that_carries_half_the_heat": 0.66}, "frequency_below_which_heat_is_carried_cm-1": {"50%": 97, "90%": 275}, "percent_of_heat_by_frequency_cm-1": {"0 to 50": 15, "50 to 100": 36, "100 to 150": 20, "150 to 200": 10, "200 to 250": 6, "250 to 300": 5, "300 to 350": 4, "over 350": 4}, "percent_of_heat_by_branch": {"1": 20, "2": 27, "3": 23, "4": 6, "5": 2, "6": 2, "7 to 48": 21}, "modes_that_carry_the_most_heat": [{"branch": 3, "at": "q = (0, 0, 1/7)", "equivalent_wavevectors": 2, "frequency_cm-1": 58, "speed_km_per_s": 8.1, "lifetime_ps": 16, "percent_of_heat": 3.2}, {"branch": 3, "at": "q = (0, 1/7, 0)", "equivalent_wavevectors": 2, "frequency_cm-1": 67, "speed_km_per_s": 8.2, "lifetime_ps": 10, "percent_of_heat": 2.5}, {"branch": 2, "at": "q = (0, 0, 1/7)", "equivalent_wavevectors": 2, "frequency_cm-1": 36, "speed_km_per_s": 5.2, "lifetime_ps": 29, "percent_of_heat": 2.3}, {"branch": 3, "at": "q = (1/9, 0, 0)", "equivalent_wavevectors": 2, "frequency_cm-1": 73, "speed_km_per_s": 8.0, "lifetime_ps": 9.0, "percent_of_heat": 2.2}, {"branch": 3, "at": "q = (0, 1/7, −1/7)", "equivalent_wavevectors": 2, "frequency_cm-1": 71, "speed_km_per_s": 7.7, "lifetime_ps": 10, "percent_of_heat": 2.0}, {"branch": 2, "at": "q = (0, 1/7, 0)", "equivalent_wavevectors": 2, "frequency_cm-1": 42, "speed_km_per_s": 5.2, "lifetime_ps": 20, "percent_of_heat": 1.9}, {"branch": 1, "at": "q = (0, 0, 1/7)", "equivalent_wavevectors": 2, "frequency_cm-1": 33, "speed_km_per_s": 4.8, "lifetime_ps": 26, "percent_of_heat": 1.8}, {"branch": 3, "at": "q = (1/9, 0, −1/7)", "equivalent_wavevectors": 2, "frequency_cm-1": 74, "speed_km_per_s": 7.7, "lifetime_ps": 7.2, "percent_of_heat": 1.6}], "heat_capacity_weighted_anharmonic_linewidth_percent_of_frequency": 1.7, "cubic_forces_at_classical_thermal_displacements_percent_of_harmonic": 16, "four_phonon_percent_of_heat_carrying_phonons_scattering": 7, "tunnelling_percent_of_conductivity": 11}, "structure": {"cell": {"a": 4.561, "b": 6.27, "c": 7.392, "alpha": 101.84, "beta": 106.79, "gamma": 100.59}, "sites": [["Fe", "2i", 0.0392, 0.2913, 0.4143], ["Fe", "2i", 0.1345, 0.3181, 0.0569], ["Fe", "2i", 0.3645, 0.028, 0.2328], ["Al", "2i", 0.0505, 0.6443, 0.272], ["Al", "2i", 0.4135, 0.6749, 0.0511], ["Si", "2i", 0.1802, 0.9771, 0.8876], ["Si", "2i", 0.2752, 0.0411, 0.5322], ["Si", "2i", 0.4582, 0.587, 0.6521]], "relaxed_in": "r²SCAN", "starting_structure": "a measured one from the Crystallography Open Database"}, "ground_state": {"method": "r²SCAN", "program": "dft", "energy_above_hull_meV_per_atom": 0, "magnetic_order": "none"}, "notes_on_the_results": {"notes": ["The direction of the lowest principal value lies 42° from c.", "The conductivity would be 8% higher without four-phonon scattering, and unchanged in the relaxation-time approximation.", "Our own correction for the longest sound waves, which phono3py's mesh samples poorly, gives 14% of the conductivity.", "Tunnelling isn't calculated again for the mean values without four-phonon scattering, with one isotope of each element and in grains, but is held at 0.63 W/(m K).", "By the fitted force constants, the lowest optical mode at Γ is 129 cm⁻¹, with 83% of its kinetic energy on Al (63% on Al2 and 20% on Al1) and 13% on Si; and the lowest mode of the waves that double the cell, at q = (0, 0, 1/2), is 104 cm⁻¹, with 41% of its kinetic energy on Fe (25% on Fe1 and 15% on Fe3), 32% on Al (19% on Al2 and 13% on Al1) and 27% on Si (13% on Si2).", "A separate calculation of its harmonic spectrum, by frozen waves, found no imaginary mode at its own wavevectors."]}, "run_times": {"this_property": ["Drawing of randomly displaced supercells: 3 s on 4 vCPUs (AMD EPYC).", "r²SCAN single point, 146 runs: from 19 s (48 atoms, 3×3×3 k-mesh) to 99 s (80 atoms, 24 k-points) on 16 vCPUs, summing to 98 min.", "r²SCAN DFPT permittivity and Born charges with their ground state (16 atoms, 240 k-points, further k-points of its own for the field's response): 97 s on 16 vCPUs (AMD EPYC).", "phono3py and FourPhonon, phonon Boltzmann transport with three-phonon scattering and randomly sampled four-phonon processes, after a fit of force constants to given forces (16 atoms, 441 three-phonon q-points): 12 min on 16 vCPUs (AMD EPYC).", "Together these used 30 vCPU-hours."]}}